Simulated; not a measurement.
{"material": "amorphous Ge₁₄Se₅₀Te₃₆", "nominal_atomic_percent": {"Ge": 14.0, "Se": 50.0, "Te": 36.0}, "how_its_cells_were_made": "A learned potential (a NEP) cooled 6 melts of about 100 atoms (starting temperature 1200 K) at 0.7 K/ps, under 0.3 GPa, and another, PET-MAD, annealed them. VASP, in r²SCAN+rVV10 without spin, then relaxed each glass's atoms and volume at 0 K. The melts were cooled under a load, which was chosen to bring six trial glasses near their measured densities. So fast a quench leaves more disorder than a real glass has, and the composition may really crystallise or unmix.", "cell": "Number 5 of 6. One cell's values scatter about the glass's.", "atoms_in_the_cell": {"Ge": 14, "Se": 50, "Te": 36}, "structure": {"method": "A learned potential's quench, last relaxed in r²SCAN+rVV10 by our DFT code.", "cubic_cell_side_angstrom": 14.904, "positions_angstrom": {"Ge": [[11.56, 0.16, 3.15], [14.59, 1.26, 12.34], [12.94, 11.77, 11.18], [8.2, 8.7, 11.09], [5.7, 0.01, 9.37], [10.26, 7.07, 13.42], [12.71, 9.63, 8.41], [5.66, 9.62, 2.02], [14.47, 13.12, 2.58], [3.56, 10.21, 14.79], [6.92, 14.64, 4.9], [8.31, 9.95, 14.51], [12.96, 6.19, 0.86], [6.09, 14.59, 12.78]], "Se": [[2.95, 12.85, 8.75], [4.84, 9.32, 4.21], [7.0, 1.36, 3.16], [1.75, 13.19, 1.64], [4.78, 1.48, 7.7], [14.19, 12.38, 13.15], [12.3, 3.98, 1.33], [6.84, 8.84, 13.04], [11.79, 1.23, 8.08], [10.64, 12.34, 11.57], [4.45, 0.53, 11.32], [0.23, 2.72, 14.13], [5.32, 12.62, 8.92], [2.64, 7.89, 10.37], [0.66, 3.43, 6.38], [6.53, 12.27, 12.41], [8.37, 0.39, 6.69], [10.45, 13.94, 1.34], [0.02, 2.15, 10.16], [13.78, 0.48, 2.36], [3.73, 4.76, 14.63], [8.23, 0.65, 12.34], [5.16, 0.12, 14.9], [13.34, 11.42, 1.3], [8.65, 6.11, 0.02], [1.33, 10.05, 0.69], [7.1, 10.06, 7.08], [10.54, 9.38, 13.94], [9.66, 6.78, 11.14], [4.93, 11.69, 1.14], [14.6, 12.33, 4.82], [14.47, 8.58, 7.12], [12.44, 6.18, 13.43], [10.35, 2.16, 3.54], [3.6, 11.0, 12.53], [4.74, 13.72, 5.28], [6.61, 7.47, 9.72], [8.27, 12.34, 14.04], [13.11, 9.41, 10.76], [8.03, 9.34, 1.91], [0.42, 6.21, 0.98], [11.26, 2.66, 11.07], [11.7, 13.59, 5.02], [12.36, 11.89, 7.77], [7.74, 3.78, 8.85], [9.0, 5.87, 5.95], [7.9, 12.59, 4.08], [2.55, 0.41, 2.39], [11.9, 7.97, 1.95], [4.57, 8.14, 0.5]], "Te": [[5.23, 3.9, 4.31], [2.11, 11.37, 4.73], [2.22, 6.73, 4.32], [1.53, 9.96, 11.48], [8.27, 0.1, 9.78], [13.34, 4.07, 10.63], [2.9, 0.5, 4.9], [13.24, 0.35, 6.21], [5.19, 3.68, 8.91], [3.99, 5.6, 6.08], [0.82, 8.05, 14.1], [6.55, 5.84, 2.85], [12.36, 3.76, 3.9], [13.3, 8.08, 4.17], [14.02, 13.15, 9.3], [11.12, 9.43, 5.22], [8.34, 3.18, 6.37], [13.54, 6.34, 8.11], [12.04, 1.1, 12.95], [1.19, 5.25, 8.03], [2.78, 2.45, 14.35], [6.91, 8.22, 5.29], [10.99, 3.52, 7.32], [1.01, 13.91, 12.09], [4.57, 8.83, 8.94], [10.7, 8.16, 7.65], [10.95, 11.58, 2.14], [4.92, 5.64, 12.51], [2.11, 10.84, 7.41], [9.36, 10.85, 9.96], [0.67, 4.45, 3.96], [7.37, 14.51, 1.27], [6.72, 3.64, 12.15], [9.24, 5.5, 3.47], [8.61, 3.7, 14.24], [8.81, 11.8, 6.33]]}}, "density": {"method": "The volume that VASP's r²SCAN+rVV10 gave after the learned potential's quench.", "known_error": "It was about 4% under the measured density in 32 chalcogenide glasses and films.", "g_per_cm3": 4.79}, "thermal_conductivity": {"method": "Calculated by the harmonic theory of Allen and Feldman, in r²SCAN+rVV10 without spin, by our plane-wave PAW DFT code. That relaxed the cell's atoms again at its volume, to 0.003 eV/Å, and found its force constants by perturbation theory, at 300 eV and Γ. They were interpolated to 4×4×4 wavevectors, with the long-ranged forces of the Born charges. A mode's diffusivity sums its couplings to the others by the heat flux, and we gave that sum's delta function a Gaussian's standard deviation of 0.31 meV, which is four spacings of the lower half of the modes. The modes have Bose–Einstein statistics, and the structure is frozen at every temperature. Anharmonicity, the long free paths of sound waves, any electrons' heat and a film's interfaces are left out.", "known_error": "It usually reads low, and it failed its check on changes. For about 35 chalcogenide glasses and films at room temperature, it gave a median of about 0.75 of the measured value, and 0.6 to 1.15 for eight in ten. Most bulk selenides read about 0.7, as did Ge₂Sb₂Te₅, the best-measured film, while one laboratory's films and two Te-rich glasses mostly read high. It followed the changes among bulk Ge–Ga–Se glasses, but among like tellurides it did worse than assuming none. Other temperatures are unchecked, and many such glasses soften or crystallise below 600 K.", "at_300_k_w_per_m_k": 0.121, "along_x_y_and_z_at_300_k_w_per_m_k": [0.126, 0.12, 0.117], "by_temperature_w_per_m_k": {"100 K": 0.114, "150 K": 0.118, "200 K": 0.12, "250 K": 0.121, "300 K": 0.121, "400 K": 0.122, "500 K": 0.122, "600 K": 0.122}}, "dielectric_response": {"method": "Perturbation theory in r²SCAN+rVV10 by our DFT code, on one shifted k-point, with the ions' part from the harmonic modes at Γ. One soft mode can dominate that part in a cell.", "known_error": "These weren't checked against measurements, and defect levels in a quenched cell's gap can inflate them. In 99 chalcogenide cells the electronic constant was a median 6% above that of a method in VASP, and the static one 9%.", "electronic_dielectric_constant": 9.47, "static_dielectric_constant": 13.7, "mean_born_charges_e": {"Ge": 2.47, "Se": -1.09, "Te": 0.55}}, "run_times": ["r²SCAN+rVV10 relaxation, perturbation theory with a field and Allen–Feldman sums in our DFT code (100 atoms): 2,761 s on 16 vCPUs (AMD EPYC)."]}